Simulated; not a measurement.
{"formula": "Pr2(HPO3)3·H2O", "space_group": "P2_1/c", "property": "point defect", "of": {"defect": "Yb on Pr's site", "site": ["Pr", "4e", 0.0903, 0.2129, 0.4619]}, "method": {"name": "r²SCAN supercell at one k-point, searched from several starting structures in PBEsol, corrected for its size, and set against HSE06's band edges", "program": "VASP 6.6.1, with our DFT code for the band edges and the permittivity, and pydefect 0.10.1 for the correction", "known_error": "Levels of a 4f shell weren't checked against measurement, but in r²SCAN Eu's lay 1.1 and 2.9 eV nearer the valence band, in two crystals, than an empirical model of spectra puts them; formation energies were 0.5 eV off for Schottky and Frenkel pairs, nearly all in halides, and a like calculation of neutral oxygen vacancies was 0.8 eV off."}, "notes": ["Only the nearest neighbours are listed, so longer bonds may be left out.", "The remaining notes are on the crystal's structure and ground state.", "Pr is calculated as trivalent, with its 4f electrons held in the core, so their moment and levels are left out. Its PAW file is pslibrary's, regenerated with an added f projector that was set by agreement with VASP.", "The gap in r²SCAN is usually too narrow, but the 4f levels that are left out, above all Pr's and Tb's, can really lie inside a wide gap, and make the real one narrower still."], "caution": "Some of these results are doubtful; see the notes after them.", "structure": {"cell": {"a": 9.634, "b": 8.048, "c": 13.611, "beta": 113.51}, "sites": [["Pr", "4e", 0.0903, 0.2129, 0.4619], ["Pr", "4e", 0.317, 0.0791, 0.2676], ["H", "4e", 0.1439, 0.7453, 0.3339], ["H", "4e", 0.2784, 0.0713, 0.8298], ["H", "4e", 0.3053, 0.7294, 0.5213], ["H", "4e", 0.3603, 0.0307, 0.7515], ["H", "4e", 0.5026, 0.6077, 0.4794], ["P", "4e", 0.0446, 0.6159, 0.3289], ["P", "4e", 0.2678, 0.6953, 0.1001], ["P", "4e", 0.4447, 0.2489, 0.0542], ["O", "4e", 0.0571, 0.1682, 0.1142], ["O", "4e", 0.0609, 0.0885, 0.2895], ["O", "4e", 0.1398, 0.0362, 0.8797], ["O", "4e", 0.1444, 0.5641, 0.0446], ["O", "4e", 0.1924, 0.6718, 0.6435], ["O", "4e", 0.3362, 0.1894, 0.1052], ["O", "4e", 0.3447, 0.1165, 0.7973], ["O", "4e", 0.3431, 0.1557, 0.4529], ["O", "4e", 0.4115, 0.6185, 0.181], ["O", "4e", 0.4179, 0.6597, 0.8707]], "relaxed_in": "r²SCAN", "starting_structure": "a measured one from the Crystallography Open Database"}, "values": {"stable_charges": null, "transition_levels": null, "formation_energy_with_fermi_level_at_valence_band_top_eV": null, "formation_energy_with_fermi_level_in_mid_gap_eV": null}, "ground_state": {"method": "r²SCAN", "program": "our DFT code", "energy_above_hull_meV_per_atom": 29, "magnetic_order_without_4f_moments": "none"}, "notes_on_the_results": {"notes": ["Charges from +3 to −1 were calculated, in a supercell of 160 atoms whose images lie 12.6 Å apart. There, at one mean-value k-point, away from Γ, VASP relaxed 14 defect structures with PBEsol, and then, with r²SCAN, the best at each charge that the defect held. A relaxation stops, often at its first step in the second functional, once it is predicted to gain under 4 meV more in the first or 8 meV in the second, and that gain is counted. One that runs out of steps may have up to 50 meV left. The size correction (after Kumagai and Oba) uses a static permittivity of 6.5 to 7.5 by axis. Of two sites it is on the one that is lowest at a charge of −1, by 0.16 eV in PBEsol. Its other charges were started only there, and on another site its levels may differ.", "The band edges are HSE06's, by our DFT code, 7.4 eV apart. Aligned by the mean electrostatic potential, HSE06's valence-band top lies 0.79 eV below r²SCAN's, and its conduction-band bottom 0.37 eV above r²SCAN's, whose gap is 6.26 eV with the supercell's settings. The 4f electrons of Pr are held in the core, so any band edge, level or trapping that they would bring is left out. Unless it is said below, a deep level stays put while those edges move, so its depth changes by that edge's shift.", "The defect's levels aren't settled, since at a charge of +3 and +1 a run didn't finish or didn't settle.", "The study goes on without counting those runs of the defect, so none of the numbers below is settled. That leaves no calculated state at a charge of +3, though one there may be stable. It may lie far lower, so any formation energy below may be far too high, and any charge beyond those that were calculated is a guess. As the Fermi level rises through the gap, the defect's charge goes from 0 to −1. (0/−1) lies 4.61 eV above the valence-band top and 2.81 eV below the conduction-band bottom. A missing state could only deepen the acceptor level.", "At a charge of −1, it has 8 O at 2.40 to 2.93 Å, where Pr had 8 O at 2.42 to 2.69 Å. At a charge of 0, with one unpaired electron and 93% of the atoms' spin on one Yb, it has 8 O at 2.28 to 2.84 Å, where Pr had 8 O at 2.42 to 2.69 Å.", "Formation energy, not settled: 0.19 eV with the Fermi level in mid-gap (0.19 eV at the valence-band top and −2.63 eV at the conduction-band bottom), with chemical potentials, counted from the elements at 0 K, of −5.57 eV for Yb and −6.57 eV for Pr, in equilibrium with solid PH₃ from our own calculations, solid (H₃PO₄)₂·H₂O from the Materials Project, solid PrPO₄ from the Materials Project and solid YbPO₄ from the Materials Project. By these energies the crystal can't form from H₂ and O₂ at 1000 K and 1 bar (−0.71 eV for H and −1.10 eV for O), so, of the growths that its competing phases allow, the one that needs the least of those gases is taken, whether or not it is the best. Where the energy is below zero, the defect would form until it had moved the Fermi level. These energies put the crystal 29 meV per atom above its competing phases of other formulas, which is within the functional's error, so it is taken as level with them, which narrows the chemical potentials' range or fixes them.", "At a charge of −1 the defect can capture a hole from the valence-band top, which frees 4.61 eV. Its luminescence isn't settled, since its levels aren't, so these numbers are only for information. The atoms then move, by 2.5 amu^½ Å in mass-weighted distance, and give 0.97 eV to phonons, so the emission peaks at 3.65 eV. Of that relaxation, 0.32 eV is the correction for the cell's size, mostly for the ions' polarisation beyond it. The motion and its forces are only those within the cell. By the forces that set off that motion, the phonons' mean energy is 67 meV, and so the Huang–Rhys factor is 14. That makes the band 0.60 eV wide at half its height in the cold, and 0.65 eV at 300 K. The two states' parabolas cross 3.4 eV up, which is the classical barrier to capture without light. Any error in HSE06's gap passes into these energies.", "At a charge of +3 and +1 at least one starting structure didn't settle, or rearranged the whole cell, and is left out. Where Yb has a partly filled d or f shell, its levels are less sure, since r²SCAN misplaces such a shell. Spin–orbit coupling is left out, though it is strong in the f shell of Yb."]}, "run_times": {"this_property": ["Our DFT code, r²SCAN single point (80 atoms, 12 k-points): 16 s on 16 vCPUs (Intel Xeon).", "Our DFT code, HSE06 single point with band energies (80 atoms, 9 k-points, bands at 2 k-points): 4.7 min on 32 vCPUs (Intel Xeon).", "Our DFT code, r²SCAN single point with band energies (80 atoms, 24 k-points, bands at 4 k-points): 43 s on 16 vCPUs (Intel Xeon).", "Our DFT code, r²SCAN DFPT Γ-point phonons, permittivity and Born charges with their ground state (80 atoms, 12 k-points): 75 min on 16 vCPUs (AMD EPYC).", "pydefect, finite-size charge corrections, 10 runs: 2 to 3 s each on 4 vCPUs, summing to 24 s.", "Its runs, timed or not, include those on the perfect crystal, and any on an element, but not those behind its hull of competing phases."]}}